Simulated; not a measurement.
{"formula": "BaAu2VSe4", "space_group": "I222", "property": "lattice thermal conductivity", "of": {"temperature_K": 600}, "method": {"name": "the phonons' Boltzmann equation with three-phonon, four-phonon and isotope scattering but none by electrons or spins, and wave-like tunnelling between branches, on forces from r²SCAN+rVV10", "program": "The DFT code, phono3py 4.13 and FourPhonon 1.3, with our own scripts for the force constants", "known_error": "In our tests near 300 K, some in PBEsol, crystals that were too anharmonic for this method or had imaginary modes came out at 0.3 to 4 times the measured value."}, "notes": ["The crystal is taken as perfectly ordered, and any mixing of its elements on one kind of site, as in a solid solution, would usually lower the conductivity, and greatly if their masses differ widely.", "The supercells' electrons are smeared by 0.2 eV, which weakens any anomaly that comes from the Fermi surface.", "Wavevectors q are in the reciprocal axes of the conventional cell.", "The values leave out spin–orbit coupling.", "The remaining notes are on the crystal's structure and ground state.", "r²SCAN+rVV10 can give a metal moments that are too large, or that the real one lacks, and can choose the wrong order."], "caution": "Some of these results are doubtful; see the notes after them.", "structure": {"cell": {"a": 6.542, "b": 7.869, "c": 8.358}, "sites": [["Ba", "2a", 0, 0, 0], ["Au", "4j", 0, 0.5, 0.1686], ["V", "2c", 0, 0, 0.5], ["Se", "8k", 0.1929, 0.18, 0.3316]], "relaxed_in": "r²SCAN+rVV10", "starting_structure": "a calculated one from the Open Quantum Materials Database"}, "values": {"conductivity_W_per_m_K": null}, "ground_state": {"method": "r²SCAN+rVV10", "program": "dft", "energy_above_hull_meV_per_atom": 84, "magnetic_order": "antiferromagnetic", "kind_of_order_is_decided_in_this_method": false}, "notes_on_the_results": {"notes": ["The conductivity isn't settled, since in displacements as large as thermal motion's at 600 K the cubic forces are 35.1% of the harmonic ones, and we trust force constants of the lattice at rest only up to 30%. The fitted force constants give no imaginary phonon.", "Its phonons' widths are on average 21.0% of their frequencies, counting none as over 100%, where we trust this perturbation theory only up to 8%. Without four-phonon scattering, whose calculated rates are unsure once they are so high, the mean width would be 9.4%. The solution itself came to 0.29 W/(m K), as a mean over directions. That and the figures below may be far off, and count as no values. In our tests, crystals that were too anharmonic mostly came out at 0.4 to 0.9 times their measured conductivities, but CuI at 4 times. The force constants were fitted to the forces in 78 randomly displaced supercells, without the long-range forces of Born charges, which need a gap.", "By direction, the solution came to 0.33 W/(m K) along a, 0.24 along b and 0.30 along c.", "The forces are those of the antiferromagnetic state that was calculated, at 0 K. Its spins then have less symmetry than the crystal, so the fit averages the force constants over their domains, and misses the harmonic forces by 1.8%. Heat that the spins carry is left out, and so is their scattering of phonons. That scattering would lower the lattice's part, above all where the spins are disordered. In r²SCAN+rVV10 the crystal has no gap, or one of under 0.1 eV. Heat that electrons carry, which is most of a good metal's, is left out, and so is their scattering of phonons. In our test, InAs, InSb and black phosphorus, whose calculated gaps are under 0.1 eV, came within 13% of their measured conductivities. Cu, TiC and θ-TaN came within 15% of the lattice's part in published calculations that have that scattering, but W was 4 times as high. Al was about 2 to 3.5 times as high as published even without it. TiN, HfN, TaC and NbC, which were checked for their high values, were 4 to 9 times as high as published lattice parts.", "The heat capacity is 1.52 MJ/(m³ K). In displacements as large as classical thermal motion's, the cubic forces are 35% of the harmonic ones. The strongest bonds set that figure, which says little of a loosely held atom. Over all the modes, most of which carry little heat, the phonons' widths are on average 21.0% of their frequencies, and would be 9.4% without four-phonon scattering. Four-phonon collisions make 35% of the scattering of those that carry the heat.", "Half of the heat is carried by phonons below 28 cm⁻¹, and nine tenths below 93, in a spectrum that reaches 337 and whose widest gap runs from 221 to 279. Half is carried by free paths of over 1.0 nm, in modes that hold 3.0% of the heat capacity. Half is carried by phonons that are faster than 1.1 km/s, and half by those that live longer than 1.1 ps. These medians follow whichever modes still carry the heat, so more scattering can raise them.", "By frequency, in steps of 20 cm⁻¹ from zero, the shares of the heat are 38, 26, 11, 11, 5, 3, 0, 0 and 2%, with 4% above 180. By branch, counted from the lowest at each wavevector, the first 6 carry 21, 23, 8, 7, 6 and 3%, and the other 18 together 32%.", "These are the 8 modes with the largest shares of the heat on this mesh of 1,386 wavevectors, each with its number of equivalent wavevectors, its frequency, speed and lifetime, and their joint share: branch 2 at q = (1/11, 0, 1/7), ×4, 12 cm⁻¹, 1.6 km/s, 13 ps, 2.3%; branch 2 at q = (1/11, 1/9, 1/7), ×8, 13 cm⁻¹, 1.5 km/s, 7.2 ps, 2.1%; branch 2 at q = (1/11, 1/9, 0), ×4, 7 cm⁻¹, 1.3 km/s, 18 ps, 2.0%; branch 1 at q = (1/11, 0, 0), ×2, 6 cm⁻¹, 1.2 km/s, 31 ps, 1.8%; branch 1 at q = (1/11, 1/9, 1/7), ×8, 8 cm⁻¹, 1.1 km/s, 8.9 ps, 1.5%; branch 2 at q = (0, 0, 1/7), ×2, 7 cm⁻¹, 1.2 km/s, 21 ps, 1.4%; branch 2 at q = (0, 1/9, 0), ×2, 8 cm⁻¹, 1.6 km/s, 12 ps, 1.3%; branch 1 at q = (1/11, 0, 1/7), ×4, 9 cm⁻¹, 1.5 km/s, 7.2 ps, 1.3%. The modes nearest Γ also stand for the longer waves that the mesh misses, so their shares, and those of the lowest frequencies, depend on the mesh. The four-phonon rates are sampled at random, so the lifetime and share of a mode that is scattered mostly that way can be far off.", "It would be 32% higher without four-phonon scattering, the same with one isotope of each element, and 1% lower by relaxation times, which treat every collision as resisting the flow. Tunnelling between modes gives 58% of it, or 0.17 W/(m K), which is left out of the shares of the heat above. Our own correction for the longest sound waves, which phono3py's mesh samples poorly, gives 4% of the conductivity. In grains of 100 nm, whose walls scatter every phonon, it is 0.28 W/(m K), or 97% as much. That includes 0.17 W/(m K) of tunnelling, which was calculated again with the walls' scattering added to the modes' widths. Of the heat in those grains, tunnelling aside, half is carried below 30 cm⁻¹ and nine tenths below 95, and the lowest three branches carry 49%. With tunnelling, the conductivity within such a grain is 0.32 W/(m K) along a, 0.24 along b and 0.29 along c. Tunnelling isn't calculated again for the mean values without four-phonon scattering and with one isotope of each element, but is held at 0.17 W/(m K).", "By the fitted force constants, the lowest optical mode at Γ is 20 cm⁻¹, with 65% of its kinetic energy on Au, 18% on Se and 13% on V; and the lowest mode of the waves that double the cell, at q = (1/2, 1/2, 0), is 20 cm⁻¹, with 51% of its kinetic energy on Ba and 35% on Se. Under 40 cm⁻¹ the fit can be off by tens of cm⁻¹, and can hide a weak instability. A mode can be low because its atoms are heavy, so these shares needn't show which atom is held most loosely.", "At 600 K its phonons are strongly damped. Heat then also shifts their frequencies, which is left out, and can change the value by a third or more.", "A separate calculation of its harmonic spectrum, by frozen waves, found no imaginary mode at its own wavevectors.", "The remaining notes are on the crystal's structure and ground state.", "The magnetic order is undecided, since the lowest states are too close to rank with confidence.", "The ground state's bands, in r²SCAN+rVV10, touch or overlap only slightly, and that functional can close a real gap."]}, "run_times": {"this_property": ["Drawing of randomly displaced supercells: 2 s on 4 vCPUs (AMD EPYC).", "r²SCAN+rVV10 single point, 90 runs (spin-polarised): from 54 s (48 atoms, 18 k-points) to 13 min (80 atoms, 48 k-points) on 16 vCPUs, summing to 5.5 h.", "phono3py and FourPhonon, phonon Boltzmann transport with three-phonon scattering and randomly sampled four-phonon processes, after a fit of force constants to given forces (8 atoms, 1,386 three-phonon q-points): 5.0 min on 16 vCPUs (AMD EPYC).", "Together these used 89 vCPU-hours."]}}